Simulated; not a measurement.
{"material": "amorphous SiO₂/largely crystalline HfO₂ with an oxide layer of Y, at 3.6×10¹⁴ cations/cm²", "family": "thinner and thicker dipole layers between amorphous silica and largely crystalline hafnia", "design": {"dopant": "Y", "codopant": null, "share": 50, "cations": 4}, "added_cations_1e14_per_cm2": {"Y": 3.63}, "method": "Learned potentials made this structure. NEP89 quenched the two films, and PET-MAD relaxed them, and then, with every mass set to 25 u, melted the middle of the stack at 5000 K, held it at 3200 K for 4.5 ps, cooled it to 1400 K in 9 ps and then to 100 K, and relaxed it. r²SCAN at 500 eV (PAW, Γ point, dipole correction) then relaxed it for up to 12 steps, towards 0.12 eV/Å. Atoms tagged 0 stayed where the potentials put them, and those tagged 2 moved as one body. The undoped stacks' and crystalline oxides' values were calculated beforehand in the DFT code, with the same PAW files. A threshold shift is the vacuum step of a blank, which is the same stack with a layer of HfO₂, less this stack's. The blank's layer has as many cations as this one. What HSE06 adds to the blank is taken from a blank with eight. No cell was tested for whether bonds still join the silica to the hafnia.", "check_against_measurements": "At this dose the method failed its check. With La, Al and Y, mean shifts from the blank were 0.165 V off, where predicting no shift gives 0.166, though the three came out in the measured order. From the stack with no layer, which wasn't the check's zero, they were 0.05 V off. The measured values were interpolated or scaled from other doses, and the other elements and quantities are unchecked at this one. Measured with Y alone, in other stacks: −0.14 V for 0.1 nm of its oxide, and −0.22 V for 0.7 nm (Zheng et al., IEEE Transactions on Electron Devices, 2022).", "limits": "There is no silicon channel, gate metal or fixed charge, and the layer was put at the interface by hand. The potentials have no explicit long-range electrostatics. PET-MAD's energies favour large dipoles more than r²SCAN's do, so it probably exaggerates differences between layers. The slab's free faces can set its gap. The melt's height is fixed by an assumed volume for each oxide, which the added thickness mostly repeats.", "note": "This is one small glass. Its step scatters from glass to glass by 0.6 to 1.2 V, depending on the layer, so only the mean of many is a prediction. A state's shares are as the DFT code divides it among the atoms, and another division would give other shares.", "zero_of_the_shifts": "The blank only adds HfO₂ to HfO₂, which should shift nothing, yet its vacuum step lies 0.21 ± 0.05 V from that of the stack with no layer, for an unknown cause. So the zero of these shifts is unsure by about that much, and those from the blank were mostly more negative than the measured ones. This layer's mean shift is negative from the blank and positive from the stack with no layer, so the calculation doesn't show which way it moves a threshold.", "threshold_shift_of_all_cells_V": {"mean": -0.165, "standard_error": 0.071, "cells": 128, "mean_from_the_stack_with_no_layer": 0.048}, "r2SCAN": {"vacuum_step_hafnia_less_silica_eV": -1.782, "slab_gap_eV": 4.005, "highest_filled_state_shares": {"Si": 0.02, "O": 0.95, "Hf": 0.03, "Y": 0.01}, "lowest_empty_state_shares": {"Si": 0.0, "O": 0.39, "Hf": 0.61, "Y": 0.0}, "threshold_shift_V": -0.176, "largest_force_left_eV_per_angstrom": 0.096, "dopants": {"Y": {"effective_coordination_number": 5.14, "oxygen_bond_angstrom": 2.241, "share_of_its_oxygens_on_Si": 0.35, "share_of_its_oxygens_on_Hf": 0.65}}, "Si_O_Si_bridges": 44, "oxygens_on_one_Si": 8, "O_O_bonds": 0}, "structure_from_the_learned_potentials": {"cell_angstrom": [10.5, 10.5, 28.0], "elements": "Si Si Si O Si O Si O O O O Si Si Si Si O O Si O Si Si O O Si O Si O O Si O O Si O Si O Si Si O Si Si Si O O O O O O O O Si O O O O Si O O O O O O O O O O O O O O O O O O Hf Hf O O O O O O O O O Hf O O O O O O O O Hf O O O Hf O Hf O O Hf O Hf Hf Hf O O O Hf O O Hf Hf O O Hf O O Hf Hf O O O Hf Hf O O Hf Hf O Hf O O O O Hf Hf O O Hf O O O Y Y O O Y O O Y O", "tags": "1011110001110111010111011010011010000100011100000101010010010000010101112111121121112221222121112212112211222222221122221121211112112121121212211111111111", "positions_angstrom": [[2.903, 7.352, 11.293], [4.583, 10.281, 6.289], [5.91, 7.838, 11.163], [2.787, 0.171, 12.745], [6.276, 4.324, 12.506], [8.541, 3.941, 10.215], [7.96, 3.932, 8.674], [3.571, 0.845, 5.531], [2.392, 4.998, 7.793], [6.631, 1.404, 10.704], [5.92, 6.903, 9.852], [6.916, 0.079, 11.566], [2.43, 1.911, 6.048], [2.239, 10.38, 11.248], [5.373, 2.484, 10.609], [2.91, 0.687, 9.995], [4.439, 0.126, 7.892], [1.153, 5.323, 12.915], [9.932, 1.533, 7.547], [8.856, 5.129, 11.298], [9.753, 10.228, 10.91], [4.412, 7.678, 11.871], [4.771, 2.489, 9.069], [6.102, 1.525, 14.051], [5.953, 3.954, 10.944], [3.667, 1.329, 8.693], [3.088, 6.472, 9.937], [2.744, 3.464, 5.619], [8.448, 7.494, 6.845], [8.52, 10.264, 12.038], [7.161, 1.207, 15.24], [3.612, 7.319, 6.576], [10.265, 5.211, 12.065], [7.721, 10.218, 6.107], [0.664, 5.128, 5.927], [2.115, 6.365, 8.624], [6.062, 6.389, 8.314], [7.752, 5.003, 12.468], [2.249, 4.91, 6.168], [8.604, 1.15, 8.401], [9.87, 1.815, 5.943], [4.333, 2.132, 11.74], [10.008, 8.727, 10.424], [8.75, 6.489, 10.396], [9.361, 3.34, 5.606], [0.924, 1.578, 5.478], [7.606, 2.42, 8.216], [9.434, 7.773, 8.123], [8.337, 8.736, 5.805], [9.851, 7.351, 9.597], [4.711, 6.505, 7.454], [2.308, 8.804, 10.889], [7.852, 10.403, 7.72], [0.654, 0.321, 11.402], [9.651, 4.77, 6.349], [9.295, 4.494, 7.922], [0.676, 6.467, 9.361], [6.132, 10.405, 5.762], [3.072, 6.178, 5.52], [6.91, 8.464, 15.272], [4.128, 8.732, 5.99], [7.008, 7.414, 7.539], [8.808, 6.131, 6.015], [6.715, 4.896, 8.304], [2.352, 7.602, 7.585], [4.612, 1.46, 14.714], [8.712, 0.802, 5.364], [1.966, 6.685, 12.431], [2.51, 1.845, 7.675], [9.121, 0.732, 9.836], [6.253, 9.372, 10.721], [9.568, 0.204, 16.76], [8.654, 1.653, 22.563], [2.994, 6.93, 18.464], [8.478, 0.132, 18.473], [6.724, 7.213, 17.925], [4.417, 8.656, 18.905], [8.623, 3.404, 20.608], [0.882, 5.361, 14.544], [6.276, 5.831, 15.454], [0.969, 8.639, 22.636], [1.845, 8.636, 18.792], [6.312, 0.223, 13.067], [2.124, 4.884, 17.895], [4.778, 5.141, 21.093], [8.657, 8.646, 22.572], [8.621, 10.393, 20.616], [9.899, 5.172, 19.021], [5.898, 3.395, 20.796], [3.408, 1.646, 22.575], [8.626, 6.904, 20.607], [4.507, 1.573, 18.976], [0.653, 6.898, 20.807], [3.415, 3.393, 18.5], [6.822, 9.988, 17.642], [4.806, 3.52, 17.04], [3.409, 8.637, 22.563], [7.367, 6.895, 22.189], [2.138, 1.813, 18.084], [10.034, 5.15, 21.094], [7.551, 4.802, 18.051], [10.279, 8.862, 15.1], [7.362, 3.399, 22.189], [3.374, 6.875, 20.615], [5.761, 5.36, 17.249], [3.06, 10.264, 18.499], [10.034, 8.644, 21.106], [3.368, 10.398, 20.618], [3.369, 3.386, 20.609], [3.407, 5.132, 22.569], [10.034, 1.647, 21.101], [0.967, 1.648, 22.631], [0.964, 5.147, 22.627], [7.365, 10.397, 22.197], [0.306, 8.603, 16.957], [4.339, 6.852, 17.028], [0.646, 3.397, 20.81], [2.118, 10.393, 22.206], [6.218, 8.642, 22.62], [0.647, 10.394, 20.823], [8.95, 3.387, 18.482], [5.561, 8.552, 16.831], [6.213, 5.146, 22.618], [5.173, 5.298, 13.119], [8.654, 5.154, 22.56], [0.65, 5.373, 16.487], [5.678, 7.068, 14.033], [9.655, 6.695, 16.831], [6.828, 7.6, 12.465], [2.117, 6.889, 22.2], [8.528, 6.69, 18.48], [1.676, 1.64, 15.043], [4.777, 1.646, 21.099], [9.445, 8.658, 18.68], [6.215, 1.652, 22.622], [9.957, 1.614, 18.989], [4.375, 8.364, 14.882], [4.785, 8.641, 21.096], [0.705, 1.529, 16.712], [5.893, 10.396, 20.812], [7.537, 1.964, 18.211], [2.118, 3.393, 22.197], [5.899, 6.891, 20.798], [4.481, 5.189, 19.024], [2.021, 4.052, 12.566], [2.984, 2.411, 13.318], [8.406, 9.824, 14.698], [4.284, 10.243, 16.84], [1.679, 7.118, 16.79], [3.052, 10.096, 14.907], [1.705, 10.126, 16.779], [10.265, 3.421, 16.858], [5.751, 1.467, 17.038], [6.434, 2.946, 13.383]]}, "structure_after_r2SCAN": {"cell_angstrom": [10.5, 10.5, 28.0], "elements": "Si Si Si O Si O Si O O O O Si Si Si Si O O Si O Si Si O O Si O Si O O Si O O Si O Si O Si Si O Si Si Si O O O O O O O O Si O O O O Si O O O O O O O O O O O O O O O O O O Hf Hf O O O O O O O O O Hf O O O O O O O O Hf O O O Hf O Hf O O Hf O Hf Hf Hf O O O Hf O O Hf Hf O O Hf O O Hf Hf O O O Hf Hf O O Hf Hf O Hf O O O O Hf Hf O O Hf O O O Y Y O O Y O O Y O", "tags": "1011110001110111010111011010011010000100011100000101010010010000010101112111121121112221222121112212112211222222221122221121211112112121121212211111111111", "positions_angstrom": [[2.922, 7.341, 11.266], [4.583, 10.281, 6.289], [5.923, 7.855, 11.119], [2.801, 0.162, 12.688], [6.28, 4.312, 12.458], [8.547, 3.919, 10.211], [7.96, 3.932, 8.674], [3.571, 0.845, 5.531], [2.392, 4.998, 7.793], [6.669, 1.413, 10.649], [5.919, 6.881, 9.85], [6.922, 0.073, 11.485], [2.43, 1.911, 6.048], [2.235, 10.356, 11.211], [5.397, 2.477, 10.584], [2.905, 0.68, 9.98], [4.439, 0.126, 7.892], [1.18, 5.276, 12.824], [9.932, 1.533, 7.547], [8.853, 5.119, 11.276], [9.756, 10.209, 10.893], [4.428, 7.704, 11.84], [4.771, 2.489, 9.069], [6.097, 1.494, 13.951], [5.973, 3.946, 10.898], [3.667, 1.329, 8.693], [3.109, 6.462, 9.917], [2.744, 3.464, 5.619], [8.448, 7.494, 6.845], [8.511, 10.255, 12.006], [7.165, 1.134, 15.119], [3.612, 7.319, 6.576], [10.269, 5.201, 12.02], [7.721, 10.218, 6.107], [0.664, 5.128, 5.927], [2.115, 6.365, 8.624], [6.062, 6.389, 8.314], [7.746, 5.012, 12.447], [2.249, 4.91, 6.168], [8.604, 1.15, 8.401], [9.87, 1.815, 5.943], [4.387, 2.102, 11.733], [10.002, 8.703, 10.436], [8.736, 6.471, 10.365], [9.361, 3.34, 5.606], [0.924, 1.578, 5.478], [7.606, 2.42, 8.216], [9.434, 7.773, 8.123], [8.337, 8.736, 5.805], [9.848, 7.338, 9.591], [4.711, 6.505, 7.454], [2.302, 8.782, 10.86], [7.852, 10.403, 7.72], [0.656, 0.3, 11.383], [9.651, 4.77, 6.349], [9.295, 4.494, 7.922], [0.683, 6.468, 9.37], [6.132, 10.405, 5.762], [3.072, 6.178, 5.52], [6.88, 8.375, 15.181], [4.128, 8.732, 5.99], [7.008, 7.414, 7.539], [8.808, 6.131, 6.015], [6.715, 4.896, 8.304], [2.352, 7.602, 7.585], [4.619, 1.426, 14.633], [8.712, 0.802, 5.364], [1.995, 6.656, 12.4], [2.51, 1.845, 7.675], [9.13, 0.715, 9.827], [6.283, 9.367, 10.626], [9.528, 0.093, 16.594], [8.606, 1.57, 22.389], [2.938, 6.833, 18.297], [8.444, 0.046, 18.306], [6.664, 7.12, 17.8], [4.383, 8.579, 18.744], [8.576, 3.321, 20.434], [0.916, 5.253, 14.45], [6.264, 5.747, 15.321], [0.922, 8.556, 22.462], [1.817, 8.558, 18.644], [6.266, 0.191, 12.961], [2.076, 4.785, 17.741], [4.73, 5.058, 20.919], [8.61, 8.562, 22.398], [8.573, 10.309, 20.442], [9.866, 5.091, 18.836], [5.85, 3.311, 20.622], [3.36, 1.562, 22.401], [8.579, 6.82, 20.433], [4.471, 1.501, 18.816], [0.606, 6.814, 20.633], [3.377, 3.308, 18.335], [6.773, 9.913, 17.521], [4.756, 3.44, 16.876], [3.362, 8.553, 22.389], [7.32, 6.811, 22.015], [2.096, 1.722, 17.94], [9.986, 5.066, 20.92], [7.512, 4.721, 17.884], [10.221, 8.762, 14.92], [7.315, 3.316, 22.015], [3.327, 6.792, 20.441], [5.719, 5.276, 17.093], [3.004, 10.184, 18.344], [9.986, 8.561, 20.932], [3.321, 10.315, 20.444], [3.322, 3.302, 20.435], [3.36, 5.049, 22.395], [9.987, 1.564, 20.927], [0.919, 1.564, 22.457], [0.917, 5.064, 22.453], [7.318, 10.313, 22.023], [0.24, 8.514, 16.77], [4.284, 6.765, 16.875], [0.598, 3.314, 20.636], [2.071, 10.309, 22.032], [6.171, 8.559, 22.446], [0.6, 10.311, 20.649], [8.901, 3.304, 18.309], [5.511, 8.481, 16.733], [6.165, 5.062, 22.444], [5.143, 5.279, 13.017], [8.607, 5.07, 22.386], [0.584, 5.278, 16.37], [5.666, 7.037, 13.945], [9.588, 6.613, 16.652], [6.853, 7.631, 12.414], [2.07, 6.806, 22.026], [8.48, 6.607, 18.307], [1.672, 1.618, 14.945], [4.73, 1.563, 20.925], [9.408, 8.569, 18.517], [6.168, 1.569, 22.448], [9.926, 1.53, 18.81], [4.353, 8.309, 14.791], [4.738, 8.557, 20.922], [0.655, 1.439, 16.578], [5.845, 10.312, 20.638], [7.503, 1.876, 18.06], [2.07, 3.31, 22.024], [5.852, 6.808, 20.624], [4.433, 5.1, 18.861], [2.028, 4.011, 12.409], [2.982, 2.409, 13.259], [8.353, 9.725, 14.526], [4.244, 10.182, 16.71], [1.609, 7.023, 16.661], [3.046, 10.047, 14.798], [1.654, 10.039, 16.619], [10.212, 3.326, 16.696], [5.716, 1.392, 16.898], [6.452, 2.935, 13.334]]}, "run_times": ["melt and quench of 2 cells with the learned potential PET-MAD, 64 runs (154 atoms): 2,004 to 4,438 s each on 4 vCPUs (AMD EPYC, Intel Xeon).", "r²SCAN relaxation, 128 runs (154 atoms): 98 to 738 s each on 16 vCPUs (AMD EPYC, Intel Xeon).", "HSE06 single point, 4 runs (154 atoms): 364 to 607 s each on 16 vCPUs (AMD EPYC)."]}